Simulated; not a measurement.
{"material": "amorphous Ge₂₀Sb₅S₄₈Te₂₇", "nominal_atomic_percent": {"Ge": 20.0, "S": 48.0, "Sb": 5.0, "Te": 27.0}, "how_its_cells_were_made": "A learned potential (a NEP) cooled 6 melts of about 100 atoms (starting temperature 1200 K) at 0.7 K/ps, under 0.3 GPa, and another, PET-MAD, annealed them. VASP, in r²SCAN+rVV10 without spin, then relaxed each glass's atoms and volume at 0 K. The melts were cooled under a load, which was chosen to bring six trial glasses near their measured densities. So fast a quench leaves more disorder than a real glass has, and the composition may really crystallise or unmix.", "cell": "Number 6 of 6. One cell's values scatter about the glass's.", "atoms_in_the_cell": {"Ge": 20, "S": 48, "Sb": 6, "Te": 27}, "structure": {"method": "A learned potential's quench, last relaxed in r²SCAN+rVV10 by our DFT code.", "cubic_cell_side_angstrom": 14.596, "positions_angstrom": {"Ge": [[13.05, 10.8, 3.1], [9.63, 3.96, 2.23], [2.76, 5.21, 14.06], [7.73, 1.59, 10.85], [11.99, 13.82, 4.26], [10.71, 0.81, 1.44], [7.08, 1.81, 7.45], [12.99, 11.5, 9.15], [11.74, 14.36, 12.82], [9.38, 1.4, 4.52], [9.47, 10.45, 8.37], [3.7, 2.15, 7.17], [5.66, 4.77, 6.23], [1.61, 8.39, 14.49], [13.88, 7.8, 1.57], [14.38, 1.04, 13.16], [1.81, 12.53, 3.16], [0.07, 11.56, 5.91], [6.69, 5.56, 3.0], [3.22, 11.61, 14.49]], "S": [[7.31, 1.38, 5.28], [1.29, 4.64, 12.51], [4.22, 3.34, 5.3], [7.43, 3.72, 1.93], [10.27, 13.94, 14.43], [1.3, 8.57, 2.14], [8.52, 12.21, 7.36], [5.15, 11.03, 13.59], [1.33, 1.16, 11.56], [7.46, 7.36, 1.93], [13.81, 13.61, 5.55], [10.68, 13.56, 11.05], [14.23, 7.47, 13.97], [3.52, 11.49, 2.1], [1.52, 10.42, 13.6], [0.39, 11.36, 8.08], [2.51, 13.65, 13.99], [14.47, 12.17, 2.09], [2.11, 0.13, 2.95], [13.58, 10.63, 11.09], [6.84, 3.96, 7.96], [9.05, 2.86, 12.1], [4.58, 3.94, 13.96], [5.67, 2.42, 10.76], [13.71, 13.51, 13.41], [1.58, 4.99, 1.34], [2.17, 11.65, 5.18], [2.12, 0.67, 6.57], [4.71, 6.54, 7.24], [4.53, 5.88, 2.91], [12.59, 0.64, 2.65], [10.64, 0.08, 5.8], [13.68, 9.79, 4.98], [7.43, 5.46, 5.08], [3.43, 7.36, 13.77], [11.15, 11.94, 3.46], [7.35, 14.34, 12.06], [8.77, 10.91, 10.45], [5.24, 0.63, 7.73], [0.44, 2.0, 0.41], [12.25, 9.35, 1.64], [12.41, 1.86, 12.46], [10.72, 2.88, 0.61], [11.65, 10.23, 7.87], [10.37, 3.37, 4.26], [8.66, 1.09, 8.83], [4.0, 13.64, 10.6], [8.9, 0.35, 2.62]], "Sb": [[1.11, 1.67, 4.61], [14.31, 4.33, 14.45], [5.18, 8.31, 2.11], [6.99, 12.23, 9.29], [5.0, 0.57, 12.27], [1.78, 13.34, 11.61]], "Te": [[7.21, 8.33, 10.78], [2.49, 7.68, 10.11], [11.99, 7.28, 9.79], [6.36, 5.53, 13.62], [5.38, 9.95, 8.48], [6.74, 10.86, 1.03], [12.32, 14.02, 9.34], [11.62, 9.33, 11.86], [0.54, 4.53, 7.72], [1.02, 7.66, 7.78], [10.48, 6.4, 2.02], [2.77, 3.53, 9.13], [11.43, 3.32, 7.58], [9.0, 7.72, 12.95], [13.05, 5.71, 2.86], [9.56, 4.89, 10.85], [12.42, 4.96, 11.13], [6.24, 5.7, 10.87], [7.97, 10.67, 4.04], [13.84, 2.01, 7.29], [3.34, 10.25, 10.37], [9.67, 8.67, 5.03], [8.96, 10.27, 14.1], [5.56, 9.53, 4.68], [8.47, 8.24, 7.45], [12.22, 5.82, 6.93], [3.0, 7.34, 5.78]]}}, "density": {"method": "The volume that VASP's r²SCAN+rVV10 gave after the learned potential's quench.", "known_error": "It was about 4% under the measured density in 32 chalcogenide glasses and films.", "g_per_cm3": 3.83}, "thermal_conductivity": {"method": "Calculated by the harmonic theory of Allen and Feldman, in r²SCAN+rVV10 without spin, by our plane-wave PAW DFT code. That relaxed the cell's atoms again at its volume, to 0.003 eV/Å, and found its force constants by perturbation theory, at 300 eV and Γ. They were interpolated to 4×4×4 wavevectors, with the long-ranged forces of the Born charges. A mode's diffusivity sums its couplings to the others by the heat flux, and we gave that sum's delta function a Gaussian's standard deviation of 0.47 meV, which is four spacings of the lower half of the modes. The modes have Bose–Einstein statistics, and the structure is frozen at every temperature. Anharmonicity, the long free paths of sound waves, any electrons' heat and a film's interfaces are left out.", "known_error": "It usually reads low, and it failed its check on changes. For about 35 chalcogenide glasses and films at room temperature, it gave a median of about 0.75 of the measured value, and 0.6 to 1.15 for eight in ten. Most bulk selenides read about 0.7, as did Ge₂Sb₂Te₅, the best-measured film, while one laboratory's films and two Te-rich glasses mostly read high. It followed the changes among bulk Ge–Ga–Se glasses, but among like tellurides it did worse than assuming none. Other temperatures are unchecked, and many such glasses soften or crystallise below 600 K.", "at_300_k_w_per_m_k": 0.142, "along_x_y_and_z_at_300_k_w_per_m_k": [0.139, 0.145, 0.143], "by_temperature_w_per_m_k": {"100 K": 0.122, "150 K": 0.132, "200 K": 0.137, "250 K": 0.14, "300 K": 0.142, "400 K": 0.144, "500 K": 0.145, "600 K": 0.146}}, "dielectric_response": {"method": "Perturbation theory in r²SCAN+rVV10 by our DFT code, on one shifted k-point, with the ions' part from the harmonic modes at Γ. One soft mode can dominate that part in a cell.", "known_error": "These weren't checked against measurements, and defect levels in a quenched cell's gap can inflate them. In 99 chalcogenide cells the electronic constant was a median 6% above that of a method in VASP, and the static one 9%.", "electronic_dielectric_constant": 7.94, "static_dielectric_constant": 13.0, "mean_born_charges_e": {"Ge": 2.76, "S": -1.56, "Sb": 2.52, "Te": 0.16}}, "run_times": ["r²SCAN+rVV10 relaxation, perturbation theory with a field and Allen–Feldman sums in our DFT code (101 atoms): 930 s on 16 vCPUs (AMD EPYC)."]}